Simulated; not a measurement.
{"formula": "Fe(AsF3)2(AsF6)2", "space_group": "P2_1/c", "property": "dielectric response", "method": {"name": "r²SCAN+U+rVV10 (U = 2.5 eV on Fe) finite displacements for the vibrations and the Born charges, by forces and Berry phases, and HSE06 perturbation theory for the electronic permittivity, at 0 K, in its magnetic order", "program": "dft", "known_error": "In our tests of this method on magnetic insulators in which HSE06 gave a value, most of them with a U, the electronic permittivity was typically 5% from the measured one (12 crystals, whose mean errors reached 10%), and the static one typically 7% (15, many measured at room temperature, whose mean errors reached 21%), but no tested crystal was made of layers or chains."}, "notes": ["Perturbation theory here doesn't take r²SCAN with spin, so the electronic permittivity is HSE06's, on the same structure.", "The indices and the reflectance, at normal incidence, hold well below the gap and above the vibrations, and the polarisability is by Clausius and Mossotti's relation. A single permittivity is a mean over directions, and the single index and the reflectance follow from the mean electronic permittivity. The principal indices are listed lowest first, and the birefringence is their spread.", "Tensors have x along a and y in the plane of a and b, and a Born tensor is that of the atom at its site's listed position, with a row for each direction of the field. An element's sites are numbered in the structure's order.", "The listed frequencies are harmonic, at Γ and transverse, with each degenerate set given once. Stability away from Γ wasn't calculated.", "The remaining notes are on the crystal's structure and ground state.", "In our tests on five chlorides and bromides, the gap in r²SCAN with a U was up to 1.5 eV too narrow. We have tested no fluoride, whose gap may be several eV too narrow.", "r²SCAN+U+rVV10 can choose the wrong magnetic order, or give one to a crystal that really has none."], "caution": "The crystal's structure or ground state is in some doubt; see the notes after the results.", "values": {"static_permittivity": 4.94, "electronic_permittivity": 2.11, "ionic_permittivity": 2.83, "refractive_index": 1.45, "principal_refractive_indices": [1.451, 1.455, 1.457], "birefringence": 0.006, "reflectance_below_the_gap": 0.034, "electronic_polarisability_Å3_per_formula_unit": 20.2, "static_permittivity_tensor": [[4.49, 0, 0.13], [0, 6.03, 0], [0.13, 0, 4.31]], "electronic_permittivity_tensor": [[2.1, 0, 0], [0, 2.12, 0], [0, 0, 2.12]], "born_charges_e": [{"site": "Fe", "mean": 2.38, "tensor": [[2.35, 0.36, -0.02], [-0.11, 2.53, 0.28], [0.2, -0.09, 2.26]]}, {"site": "As1", "mean": 4.04, "tensor": [[4.55, -0.3, 0.22], [-0.01, 3.69, 0], [-0.17, -0.14, 3.89]]}, {"site": "As2", "mean": 4.08, "tensor": [[4.02, -0.14, 0.11], [-0.53, 3.73, -0.27], [-0.26, 0.23, 4.47]]}, {"site": "As3", "mean": 2.71, "tensor": [[2.51, -0.34, -0.05], [-0.42, 3.02, 0.15], [0.05, 0.08, 2.59]]}, {"site": "F1", "mean": -0.76, "tensor": [[-0.47, -0.1, 0.18], [-0.07, -0.54, 0.12], [0.36, 0.4, -1.26]]}, {"site": "F2", "mean": -1.08, "tensor": [[-0.6, -0.64, 0.09], [-0.28, -2.15, 0.02], [0.09, 0.17, -0.48]]}, {"site": "F3", "mean": -1.0, "tensor": [[-1.79, 0.14, -0.1], [0.13, -0.63, 0.03], [-0.07, 0.06, -0.6]]}, {"site": "F4", "mean": -0.95, "tensor": [[-1.29, 0.37, -0.11], [0.52, -0.86, 0.04], [-0.06, -0.01, -0.69]]}, {"site": "F5", "mean": -0.99, "tensor": [[-0.62, -0.04, 0.02], [-0.09, -0.62, 0.09], [0.02, 0.12, -1.72]]}, {"site": "F6", "mean": -0.84, "tensor": [[-0.67, -0.03, 0.04], [0, -0.68, 0.2], [0.09, 0.17, -1.17]]}, {"site": "F7", "mean": -0.73, "tensor": [[-1.1, -0.3, -0.28], [-0.08, -0.53, -0.01], [-0.48, -0.18, -0.57]]}, {"site": "F8", "mean": -0.78, "tensor": [[-0.71, 0.17, 0.01], [0.14, -0.97, -0.14], [0.05, -0.08, -0.67]]}, {"site": "F9", "mean": -0.82, "tensor": [[-0.72, -0.13, 0.04], [-0.16, -1.01, 0.18], [0.06, 0.2, -0.74]]}], "infrared_active_frequencies_cm-1": [30, 35, 47, 50, 50, 55, 61, 66, 69, 70, 77, 79, 83, 84, 87, 95, 96, 112, 120, 123, 129, 188, 188, 192, 192, 219, 220, 226, 229, 241, 241, 244, 248, 258, 259, 269, 271, 293, 293, 296, 297, 310, 315, 340, 340, 366, 368, 373, 377, 383, 384, 386, 388, 426, 428, 430, 437, 506, 510, 585, 586, 605, 606, 674, 680, 681, 686, 719, 720, 721, 727, 738, 738, 755, 771], "permittivity_that_each_adds": [0.21, 0.05, 0.12, 0.06, 0.0, 0.02, 0.04, 0.14, 0.06, 0.02, 0.21, 0.02, 0.04, 0.15, 0.17, 0.01, 0.0, 0.04, 0.0, 0.04, 0.03, 0.0, 0.13, 0.16, 0.0, 0.0, 0.0, 0.01, 0.0, 0.0, 0.0, 0.01, 0.0, 0.02, 0.0, 0.02, 0.03, 0.0, 0.06, 0.0, 0.03, 0.01, 0.02, 0.05, 0.06, 0.02, 0.05, 0.02, 0.07, 0.01, 0.02, 0.0, 0.01, 0.03, 0.01, 0.01, 0.01, 0.04, 0.12, 0.0, 0.07, 0.0, 0.07, 0.06, 0.03, 0.0, 0.0, 0.03, 0.01, 0.02, 0.01, 0.0, 0.01, 0.01, 0.0], "other_optical_frequencies_cm-1": [47, 51, 51, 56, 62, 64, 74, 76, 83, 83, 88, 90, 93, 94, 106, 107, 116, 118, 129, 131, 159, 165, 206, 215, 263, 265, 276, 279, 323, 331, 340, 341, 347, 350, 363, 366, 369, 370, 376, 376, 380, 381, 436, 482, 523, 531, 576, 581, 591, 599, 599, 602, 675, 679, 679, 681, 681, 689, 722, 734], "highest_polar_longitudinal_frequency_cm-1": 777}, "structure": {"cell": {"a": 7.181, "b": 12.197, "c": 9.791, "beta": 133.18}, "sites": [["Fe", "2a", 0, 0, 0], ["As", "2b", 0.5, 0, 0], ["As", "2d", 0.5, 0, 0.5], ["As", "4e", 0.0916, 0.2064, 0.5298], ["F", "4e", 0.0496, 0.7515, 0.6902], ["F", "4e", 0.0353, 0.1593, 0.0791], ["F", "4e", 0.2086, 0.0424, 0.9334], ["F", "4e", 0.2133, 0.0452, 0.4257], ["F", "4e", 0.337, 0.5431, 0.7681], ["F", "4e", 0.3284, 0.5437, 0.2741], ["F", "4e", 0.393, 0.2446, 0.6326], ["F", "4e", 0.4508, 0.6261, 0.0467], ["F", "4e", 0.5264, 0.1273, 0.9399]], "relaxed_in": "r²SCAN+U+rVV10 (U = 2.5 eV on Fe)", "starting_structure": "a calculated one from the Materials Project"}, "ground_state": {"method": "r²SCAN+U+rVV10", "program": "dft", "energy_above_hull_meV_per_atom": 4, "magnetic_order": "ferromagnetic", "kind_of_order_is_decided_in_this_method": false}, "notes_on_the_results": {"notes": ["Light that passes straight through the layers has indices of 1.451 and 1.455, which differ by 0.005.", "For a field straight across the layers the static permittivity is 6.03. Of the 2.83 that the ions add to the mean permittivity, 0.21 comes from the vibration at 30 cm⁻¹ (kinetic energy 50% F, 37% As and 14% Fe). The polar vibrations' mean frequency, weighted by what each adds and taken over inverse squares, is 73 cm⁻¹.", "The lowest optical vibration's kinetic energy is 50% F, 37% As and 14% Fe, and the highest one's 67% F and 33% As.", "The structure's symmetry forbids piezoelectricity.", "For comparison, the crystal was relaxed again and calculated wholly in PBEsol, with a U of 3.5 eV on Fe, without dispersion forces. Its volume there is 13.6% larger. Its gap on the k-mesh is then 3.13 eV. That gives a mean electronic permittivity of 2.12 and a static one of 5.17, with the lowest vibration at 20 cm⁻¹. That relaxation, and any run in PBEsol with phonons or Berry phases, count in this record's times, but not in its values.", "The remaining notes are on the crystal's structure and ground state.", "The magnetic order is undecided, since the lowest states are too close to rank with confidence. The spins lie 7.2 Å or more apart and hardly couple, so they would be paramagnetic at all but the lowest temperatures.", "The gap depends on the order: in r²SCAN+U+rVV10 and on the same k-points, another state, with opposed spins and no net moment, has a gap that is 0.07 eV wider."]}, "run_times": {"this_property": ["r²SCAN+U+rVV10 finite-difference Γ-point phonons with their ground state (46 atoms, 16 k-points, spin-polarised): 70 min on 16 vCPUs (Intel Xeon).", "r²SCAN+U+rVV10 single point with Berry-phase polarisation, 70 runs (46 atoms, 32 k-points, spin-polarised): 84 s to 4.6 min each on 16 vCPUs (Intel Xeon), summing to 3.2 h.", "HSE06 single point (46 atoms, 4 k-points, spin-polarised): 13 min on 16 vCPUs (Intel Xeon).", "HSE06 DFPT permittivity and Born charges with their ground state (46 atoms, 4 k-points, further k-points of its own for the field's response, spin-polarised): 30 min on 32 vCPUs (Intel Xeon).", "PBEsol+U single point, 2 runs (46 atoms, 16 k-points, spin-polarised): 17 to 21 s each on 16 vCPUs (AMD EPYC).", "PBEsol+U search for the lowest filling of the orbitals (46 atoms, 4 k-points, spin-polarised, light settings): 4.2 min on 4 vCPUs (AMD EPYC).", "PBEsol+U relaxation, 3 runs (46 atoms, spin-polarised): from 42 s (18 k-points, 2 steps) to 81 s (16 k-points, 11 steps) on 16 vCPUs (AMD EPYC), summing to 3.2 min.", "PBEsol+U single point with band energies, 2 runs (46 atoms, 60 k-points, spin-polarised): 44 s (bands at 45 k-points) and 78 s (bands at 46 k-points) on 16 vCPUs (AMD EPYC).", "PBEsol+U DFPT Γ-point phonons, permittivity and Born charges with their ground state (46 atoms, 18 k-points, spin-polarised): 6.7 h on 16 vCPUs (Intel Xeon).", "Together these used 199 vCPU-hours."]}}